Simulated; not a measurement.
{"formula": "CsTl2Br2Cl", "space_group": "I4/mmm", "property": "electric field gradients and quadrupole couplings", "method": {"name": "r²SCAN+rVV10", "program": "dft", "known_error": "In our tests on 74 crystals, 83 quadrupole couplings of various elements lay typically 10% from the measured ones, and within 25% four times in five, though small ones can be far off."}, "notes": ["The gradients are for atoms at rest. Vzz is the tensor's principal value of largest size. A coupling is the size of eQVzz/h, for the isotope's tabulated quadrupole moment Q (Stone, IAEA, INDC(NDS)-0833, 2021).", "Spin–orbit coupling is left out, which can move the gradients at and beside Tl. In our tests it moved some heavy elements' by next to nothing, and Bi's in Bi₂Se₃ by over half.", "We haven't compared a gradient at Tl with measurement, so the known error doesn't cover it.", "The remaining notes are on the crystal's structure and ground state.", "Without spin–orbit coupling, the gap in r²SCAN+rVV10 of a halide of Tl or Pb is typically about 10% too narrow.", "With spin–orbit coupling a gap in r²SCAN+rVV10 is usually too narrow, so it needn't be nearer the real one than the gap without."], "values": {"sites": {"Cs": {"Vzz_1e21_V_per_m2": 3.91, "asymmetry": 0.0, "isotope": "133Cs", "quadrupole_coupling_size_MHz": 0.325, "highest_NQR_line_MHz": 0.07}, "Tl": {"Vzz_1e21_V_per_m2": -2.18, "asymmetry": 0.0}, "Br": {"Vzz_1e21_V_per_m2": -2.91, "asymmetry": 0.0, "isotope": "79Br", "quadrupole_coupling_size_MHz": 21.7, "highest_NQR_line_MHz": 10.9}, "Cl": {"Vzz_1e21_V_per_m2": 3.14, "asymmetry": 0.0, "Vzz_axis": "along c (towards a neighbouring Tl)", "isotope": "35Cl", "quadrupole_coupling_size_MHz": 6.2, "highest_NQR_line_MHz": 3.1}}}, "structure": {"cell": {"a": 4.735, "c": 20.169}, "sites": [["Cs", "2a", 0, 0, 0], ["Tl", "4e", 0, 0, 0.3358], ["Br", "4e", 0, 0, 0.1762], ["Cl", "2b", 0, 0, 0.5]], "relaxed_in": "r²SCAN+rVV10", "starting_structure": "a calculated one, made by putting other elements into a structure from the Materials Project or the Crystallography Open Database and relaxing it with the learned potential PET-OMat"}, "ground_state": {"method": "r²SCAN+rVV10", "program": "dft", "energy_above_hull_meV_per_atom": 46, "magnetic_order": "none"}, "notes_on_the_results": {"notes": ["By Löwdin's projections, Cl's p orbital along the axis of Vzz holds 1.80 electrons, and the two across it 1.83 each on average. These counts move charge from anions to cations, so they compare only between sites with like neighbours, and to about 0.03 electron. In our tests an imbalance of under 0.2 electron followed the gradient poorly."]}, "run_times": {"this_property": ["r²SCAN+rVV10 single point with electric field gradients (6 atoms, 243 k-points): 16 s on 4 vCPUs (Intel Xeon).", "r²SCAN+rVV10 single point (6 atoms, 243 k-points): 14 s on 4 vCPUs (Intel Xeon).", "Together these used 2.0 vCPU-minutes."]}}